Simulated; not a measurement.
{"formula": "YGaSn", "space_group": "P3m1", "property": "optical response and colour of a metal", "method": {"name": "r²SCAN", "program": "dft", "known_error": "In our tests on 21 metals, its reflectance near 633 nm missed the measured one by 4 percentage points in the median, but by 19 to 28 in copper, TiN and AuAl₂, and in an earlier test by 38 in VN."}, "notes": ["The spectrum is that of independent particles, without local fields or spin–orbit coupling. The free electrons' damping isn't calculated, but taken as 0.1 eV. The transitions between bands are smeared by 0.1 eV, and their lifetimes, which would smooth peaks and dips, are left out.", "A reflectance is a flat surface's at normal incidence, and the colour is that of its mirror reflection in daylight. They and ε are means over polarisations. The film is free-standing and has that mean ε, and the sunlight is AM1.5G. The sphere is far smaller than the wavelength, and a value for a range is a mean over photon energy. The dip is the lowest clear local minimum from 390 to 750 nm, and its place is only rough.", "The lowest plasmon is taken as the first energy at which ε₁ rises through zero with an ε₂ under 2, or under 5 if that zero is sharp. The strongest peak of energy loss can lie far higher. Over 8 eV ε₁ often grazes zero, so the plasmon can be many eV wide, and another zero could have counted. Its energy hasn't been tested against measurement."], "values": {"unscreened_plasma_energy_of_free_electrons_eV": 1.55, "polarisation_of_plasmon_and_onset": "none, as they are those of the mean ε", "lowest_plasmon_eV": 13.9, "interband_onset_eV": null, "reflectance_percent": {"450 nm": 52, "550 nm": 49, "633 nm": 51, "650 nm": 52}, "permittivity_at_633_nm": {"ε1": 5.4, "ε2": 21}, "dip_in_reflectance": {"wavelength_nm": 510, "reflectance_percent": 49}, "interband_ε2": {"0.5 eV": 28, "0.75 eV": 37, "1 eV": 40, "1.25 eV": 31, "1.5 eV": 26, "2 eV": 21, "3 eV": 24, "5 eV": 7.8}, "colour_CIELAB": {"L*": 76, "a*": 3, "b*": -2, "C*": 4}, "sunlight_absorbed_by_an_opaque_piece_percent": 46, "daylight_through_a_10_nm_film_percent": 22, "width_of_hyperbolic_range_eV": 0.0, "absorption_of_a_small_sphere_in_water_um2_per_um3": {"400 to 700 nm": 10, "700 to 1350 nm": 4.2}, "mean_interband_ε2_from_800_to_2500_nm": 33}, "structure": {"cell": {"a": 4.332, "c": 4.491}, "sites": [["Y", "1a", 0, 0, 0], ["Ga", "1b", "1/3", "2/3", 0.3404], ["Sn", "1c", "2/3", "1/3", 0.5623]], "relaxed_in": "r²SCAN", "starting_structure": "a calculated one from the Alexandria database"}, "ground_state": {"method": "r²SCAN", "program": "dft", "energy_above_hull_meV_per_atom": 81, "magnetic_order": "none"}, "notes_on_the_results": {"notes": ["The free electrons' plasma energy is 1.55 eV (1.5 across c and 1.6 along c). The mean ε₁ first rises through zero at 0.16 eV, but with an ε₂ of 72 that is too damped to count as a plasmon. The lowest zero that is sharp, or has little loss, is the plasmon at 13.90 eV.", "Up to 8 eV, the mean ε₂ of the transitions between bands has local peaks of 43 at 0.9 eV and 24 at 2.9 eV. It is already over 1 at 0.3 eV, the lowest energy that is looked at, so no onset is given. A clear window, in which it stays under 1 just above the plasmon, is looked for only where the plasmon lies under 5 eV.", "The absorption of a small sphere of it in water has no strong, clear peak between 0.5 and 5 eV, but rises to 60 μm² per μm³ by 5 eV. The sphere's plasmon needs ε₁ near −3.5 and a small ε₂."]}, "run_times": {"this_property": ["r²SCAN single point with independent-particle optics (3 atoms, 10×10×10 k-mesh, 47 bands, k·p interpolation between the k-points): 45 s on 4 vCPUs (Intel Xeon)."]}}